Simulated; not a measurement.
{"formula": "Ba2GaRuO6", "space_group": "Fm-3m", "property": "refractive index and optical absorption", "method": {"name": "r²SCAN by independent particles, moved to HSE06's gap, without excitons, local fields, phonons or spin–orbit coupling", "program": "dft", "known_error": "We have no test on magnets, and in our tests on 54 other crystals with direct gaps over 1.2 eV, it missed the refractive index measured below the gap by 3% on average."}, "notes": ["The onsets share the error of HSE06's gap. In our one test on a magnet of a 4d or 5d metal HSE06's gap was about 2 eV wider than the measured one, and in 44 magnetic insulators of 3d metals it missed by 0.7 eV on average.", "The remaining notes are on the crystal's structure and ground state.", "r²SCAN can choose the wrong magnetic order, or give one to a crystal that really has none."], "caution": "Some of these results are doubtful; see the notes after them.", "values": {"refractive_index_at_long_wavelengths": 2.42, "electronic_permittivity": 5.84, "refractive_index_at_589_nm": 2.63, "abbe_number": null, "onset_of_direct_absorption_at_1_per_μm_eV": 2.75, "onset_above_band_gap_eV": 0.51, "onset_of_direct_absorption_at_10_per_μm_eV": 2.83, "direct_absorption_at_589_nm_per_μm": 0, "efficiency_of_an_ideal_solar_cell_0.5_μm_thick_by_direct_absorption_percent": 7.6}, "structure": {"cell": {"a": 7.984}, "sites": [["Ba", "8c", 0.25, 0.25, 0.25], ["Ga", "4a", 0, 0, 0], ["Ru", "4b", 0.5, 0.5, 0.5], ["O", "24e", 0.2524, 0, 0]], "relaxed_in": "r²SCAN", "starting_structure": "a calculated one from the Alexandria database"}, "ground_state": {"method": "r²SCAN", "program": "dft", "energy_above_hull_meV_per_atom": 8, "magnetic_order": "antiferromagnetic"}, "notes_on_the_results": {"notes": ["Every transition is moved up by 1.23 eV, which makes the least direct gap 2.37 eV, as in HSE06. The band gap in HSE06 is 2.24 eV, and without phonons nothing is absorbed between the two.", "The transition across r²SCAN's least direct gap is forbidden or nearly so: its Kane energy 2|p|²/m is under 0.01 eV. The first transition at that point whose mean Kane energy is 1 eV or more lies 1.11 eV higher.", "Direct absorption that is under 1 per μm, but can still matter in a thick piece, begins at the least direct gap of 2.37 eV.", "The polarisations' onsets lie close together: their spread, from where one reaches 1 per μm to where all do, is 0.04 eV.", "Up to 9 eV, the mean ε₂, smoothed by 0.1 eV, has peaks of 5.7 at 3.0 eV, 6.8 at 4.2 eV and 4.6 at 6.8 eV.", "The mean index rises by 0.2985 from 656 to 486 nm, for an Abbe number of 5.5, which doesn't count, since the crystal absorbs at or near those wavelengths.", "Sunlight (AM1.5G) offers 10.0 mA/cm² above the band gap of 2.24 eV, of which a film 500 nm thick on a mirror, with no reflection at its front, absorbs 4.3 by direct transitions. With only the radiative loss of a perfect absorber with that gap, a film's efficiency would be 7.6%. That is as uncertain as the absorption near the edge.", "The shift exceeds the gap that it corrects, so the strength of the absorption near the edge is uncertain. Where that absorption is strong, the index is uncertain too, even at long wavelengths. In a magnet one shift for all transitions is crude, and those within an ion's own shell, which colour many such crystals, are missing. Its magnetic order, with its orbitals, has less symmetry than the given structure, and so adds to any difference between polarisations. Domains, or warmth, would average that part out.", "The order of its spins splits polarisations that the given structure makes alike, so the spread of the onsets is unsure, and the birefringence may owe something to that order.", "The remaining notes are on the crystal's structure and ground state.", "Without a U, the gap in r²SCAN of a compound with moments on an open d shell can be several times too narrow.", "The ground state leaves out spin–orbit coupling, which is strong on Ru, and can change or remove the moments, and with them the order and any gap."]}, "run_times": {"this_property": ["HSE06 single point with band energies (20 atoms, 32 k-points, bands at 3 k-points, spin-polarised): 49 s on 16 vCPUs (AMD EPYC).", "r²SCAN single point with independent-particle optics (20 atoms, 150 k-points, 75-point k-mesh for the optics, 172 bands, k·p interpolation between the k-points, spin-polarised): 42 s on 16 vCPUs (AMD EPYC).", "r²SCAN single point with independent-particle optics (20 atoms, 150 k-points, 1 k-point for the optics, 56 empty bands, spin-polarised): 24 s on 16 vCPUs (AMD EPYC).", "Together these used 31 vCPU-minutes."]}}